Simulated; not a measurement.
{"formula": "Al8SbAs7", "space_group": "F-43m", "property": "point defect", "of": {"defect": "Sb vacancy"}, "method": {"name": "r²SCAN supercell at one k-point, searched from several starting structures in PBEsol, corrected for its size, and set against HSE06's band edges, with the energies of the states that are stable or nearly so from a larger supercell of 128 atoms", "program": "VASP 6.6.1, with our DFT code for the band edges and the permittivity, and pydefect 0.10.1 for the correction", "known_error": "Seven anion vacancies' levels were 0.6 eV from measured ones on average; formation energies were 0.5 eV off for Schottky and Frenkel pairs, nearly all in halides, and a like calculation of neutral oxygen vacancies was 0.8 eV off; those tests had no larger supercell."}, "notes": ["The remaining notes are on the crystal's structure and ground state.", "The gap in r²SCAN is typically 20 to 30% too narrow, by our tests.", "With spin–orbit coupling a gap in r²SCAN is usually too narrow, so it needn't be nearer the real one than the gap without."], "caution": "Some of these results are doubtful; see the notes after them.", "values": {"host_band_gap_eV": 1.65, "stable_charges": [3, 1, 0, -1], "further_charges_may_be_stable": true, "transition_levels": [{"charges": "+3/+1", "above_valence_band_eV": 0.01, "below_conduction_band_eV": 1.65}, {"charges": "+1/0", "above_valence_band_eV": 1.13, "below_conduction_band_eV": 0.53}, {"charges": "0/-1", "above_valence_band_eV": 1.16, "below_conduction_band_eV": 0.5}], "formation_energy_with_fermi_level_at_valence_band_top_eV": {"+3": 1.64, "+2": 1.69, "+1": 1.65, "0": 2.78, "-1": 3.94, "-2": 6.09, "-3": 7.95}, "formation_energy_with_fermi_level_in_mid_gap_eV": 2.48, "growth_for_these_energies": {"favours_the_defect": "most", "chemical_potentials_from_elements_at_0_K_eV": {"Sb": -0.54}, "in_equilibrium_with": ["the phases into which the crystal would decompose, in its place", "elemental Al", "solid AlAs from the Materials Project"]}, "opposite_growth": {"chemical_potentials_from_elements_at_0_K_eV": {"Sb": 0.0}, "in_equilibrium_with": ["the phases into which the crystal would decompose, in its place", "elemental Sb"], "adds_to_formation_energy_eV": 0.54}, "unpaired_electrons": {"+3": 0, "+1": 0, "0": 1, "-1": 0}, "capture_of_a_carrier": {"charge_before": 0, "captures": "hole", "zero_phonon_line_eV": 1.13, "relaxation_energy_eV": 0.3, "mean_phonon_energy_meV": 28, "huang_rhys_factor": 10.6, "classical_barrier_to_nonradiative_capture_eV": 0.56, "emission_peak_if_radiative_eV": 0.82, "emission_width_at_300_K_eV": 0.31}}, "structure": {"cell": {"a": 11.485}, "sites": [["Al", "16e", 0.13, 0.13, 0.13], ["Al", "16e", 0.6246, 0.6246, 0.6246], ["Sb", "4a", 0, 0, 0], ["As", "4b", 0.5, 0.5, 0.5], ["As", "24g", 0.5004, 0.25, 0.25]], "relaxed_in": "r²SCAN", "starting_structure": "an ordered model of a disordered alloy, made by putting other elements into a structure from the Materials Project or the Crystallography Open Database and relaxing it with the learned potential PET-OMat"}, "ground_state": {"method": "r²SCAN", "program": "our DFT code", "energy_above_hull_meV_per_atom": 20, "magnetic_order": "none"}, "notes_on_the_results": {"notes": ["Charges from +3 to −3 were calculated, in a supercell of 64 atoms whose images lie 11.5 Å apart. There, at one mean-value k-point, away from Γ, VASP relaxed 21 defect structures with PBEsol, and then, with r²SCAN, the best at each charge that the defect held. A relaxation stops, often at its first step in the second functional, once it is predicted to gain under 4 meV more in the first or 8 meV in the second, and that gain is counted. One that runs out of steps may have up to 50 meV left. The size correction (after Kumagai and Oba) uses a static permittivity of 10.5.", "Aligned by the mean electrostatic potential, HSE06's valence-band top lies 0.23 eV below r²SCAN's, and its conduction-band bottom 0.05 eV above r²SCAN's, whose gap is 1.37 eV with the supercell's settings. These values leave out spin–orbit coupling, which narrows the ground state's gap by 0.12 eV. Unless it is said below, a deep level stays put while those edges move, so its depth changes by that edge's shift.", "With r²SCAN, VASP also relaxed the states that are stable or nearly so in a larger supercell, of 128 atoms whose images lie 16.2 Å apart, and corrected them likewise. That changed their energies by +0.13 eV at +3, +0.10 eV at +2, +0.04 eV at +1, +0.01 eV at 0, −0.10 eV at −1 and +0.15 eV at −2. The results include those changes, while the structures, the relaxation that follows a capture and any other state's energy are the first cell's. Counting from the valence-band top, the first cell alone gave (+3/+1) at 0.05 eV; (+1/0) at 1.15 eV; (0/−1) at 1.27 eV. A still larger cell might move (0/−1) by up to as much again, either way.", "The level (+3/+1) takes more than one electron at once, but there the charge +2 lies 0.04 eV higher, so near that a negative U isn't shown.", "At a charge of +3, its 4 nearest Al (at first 2.59 Å away) move about 0.35 Å outwards. At a charge of +1, its 4 nearest Al (at first 2.59 Å away) move by up to 0.2 Å outwards and 0.3 Å inwards. At a charge of 0, with one unpaired electron and 44% of the atoms' spin on one Al, its 4 nearest Al (at first 2.59 Å away) move by 0.2 to 0.4 Å inwards. At a charge of −1, its 4 nearest Al (at first 2.59 Å away) move by 0.4 to 0.6 Å inwards.", "At a charge of −3 it or the atoms near it can rearrange, but the best such structure that was found misses being stable by 0.71 eV where it comes nearest: one Al atom nearby moves 1.5 Å towards the site, and then has 3 Al at 2.59 to 2.68 Å and 3 As at 2.88 to 3.06 Å.", "These energies put the crystal 20 meV per atom above its competing phases of other formulas, which is within the functional's error, so it is taken as level with them, which narrows the chemical potentials' range or fixes them.", "At a charge of 0 the defect can capture a hole from the valence-band top, which frees 1.13 eV. The atoms then move, by 2.7 amu^½ Å in mass-weighted distance, and give 0.30 eV to phonons, so the emission peaks at 0.82 eV. Of that relaxation, 0.03 eV is the correction for the cell's size, mostly for the ions' polarisation beyond it. The motion and its forces are only those within the cell. By the forces that set off that motion, the phonons' mean energy is 28 meV, and so the Huang–Rhys factor is 11. That makes the band 0.22 eV wide at half its height in the cold, and 0.31 eV at 300 K. The two states' parabolas cross 0.56 eV up, which is the classical barrier to capture without light. Any error in HSE06's gap passes into these energies. Stiff modes rule the phonons' mean energy, so the Huang–Rhys factor is a lower bound. In our tests in GaN, this method's emission peaks were 0.15 to 0.9 eV too low.", "That near the valence-band top, and at so high a charge, (+3/+1) may not lie in the gap at all, given the error of the correction for the cell's size.", "The size correction reaches 2.0 eV in the first supercell, so the energy at a charge of −3 is less sure. The level (+3/+1) lies inside r²SCAN's own valence band, and would leave the gap if it moved with that edge to HSE06's. The charge 0 is stable by only 0.02 eV, which is within this method's error, so it may not be stable at all. Only the nearest neighbours are listed, so longer bonds may be left out."]}, "run_times": {"this_property": ["Our DFT code, r²SCAN single point (16 atoms, 3×3×3 k-mesh): 7 s on 4 vCPUs (AMD EPYC).", "Our DFT code, HSE06 single point (16 atoms, 4×4×4 k-mesh): 30 s on 16 vCPUs (AMD EPYC).", "Our DFT code, r²SCAN single point with band energies (16 atoms, 4×4×4 k-mesh, bands at 4 k-points): 11 s on 4 vCPUs (AMD EPYC).", "Our DFT code, r²SCAN DFPT Γ-point phonons, permittivity and Born charges with their ground state (16 atoms, 4×4×4 k-mesh, 4×4×4 k-mesh for the density and further k-points of its own for the field's response): 36 s on 16 vCPUs (AMD EPYC).", "pydefect, finite-size charge corrections, 31 runs: 2 to 3 s each on 4 vCPUs, summing to 68 s.", "Its runs, timed or not, include those on the perfect crystal, and any on an element, but not those behind its hull of competing phases."]}}